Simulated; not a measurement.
{"material": "amorphous SiO₂/largely crystalline HfO₂ with an oxide layer of 50% Li and 50% P", "family": "dipole layers between amorphous silica and largely crystalline hafnia", "design": {"dopant": "Li", "codopant": "P", "share": 50}, "added_cations_1e14_per_cm2": {"Li": 3.63, "P": 3.63}, "method": "Learned potentials made this structure. NEP89 quenched the two films, and PET-MAD relaxed them, and then, with every mass set to 25 u, melted the middle of the stack at 5000 K, held it at 3200 K for 4.5 ps, cooled it to 1400 K in 9 ps and then to 100 K, and relaxed it. r²SCAN at 500 eV (PAW, Γ point, dipole correction) then relaxed it for up to 12 steps, towards 0.12 eV/Å. Atoms tagged 0 stayed where the potentials put them, and those tagged 2 moved as one body. The undoped stacks' and crystalline oxides' values were calculated beforehand in the DFT code, with the same PAW files. A threshold shift is the vacuum step of a blank, which is the same stack with a layer of HfO₂, less this stack's. In trials with P alone, no chain of bonds joined the silica to the hafnia in 3 of 16 cells. The shift of such a cell is that of two separate faces with the oxide between them, and not of a bonded gate stack.", "check_against_measurements": "This method missed its check: for six elements, differences between mean shifts were 0.32 V off, where 0.25 was allowed and predicting no change gives 0.44. That supports a large change's direction, and not its size. The other quantities are unchecked. No measured shift was compared for Li. No measured shift was compared for P.", "limits": "There is no silicon channel, gate metal or fixed charge, and the layer was put at the interface by hand. The potentials have no explicit long-range electrostatics. PET-MAD's energies favour large dipoles more than r²SCAN's do, so it probably exaggerates differences between layers. The slab's free faces can set its gap. The melt's height is fixed by an assumed volume for each oxide, which the added thickness mostly repeats.", "note": "This is one small glass. Its step scatters from glass to glass by 0.6 to 1.2 V, depending on the layer, so only the mean of many is a prediction. A state's shares are as the DFT code divides it among the atoms, and another division would give other shares.", "zero_of_the_shifts": "The blank only adds HfO₂ to HfO₂, which should shift nothing, yet its vacuum step lies 0.26 ± 0.05 V from that of the stack with no layer, for an unknown cause. So the zero of these shifts is unsure by about that much, and those from the blank were mostly more negative than the measured ones.", "threshold_shift_of_all_cells_V": {"mean": -0.717, "standard_error": 0.1, "cells": 127, "mean_from_the_stack_with_no_layer": -0.445}, "r2SCAN": {"vacuum_step_hafnia_less_silica_eV": -0.578, "slab_gap_eV": 4.228, "highest_filled_state_shares": {"Si": 0.05, "O": 0.93, "Hf": 0.0, "Li": 0.02, "P": 0.0}, "lowest_empty_state_shares": {"Si": 0.0, "O": 0.39, "Hf": 0.61, "Li": 0.0, "P": 0.01}, "threshold_shift_V": -1.287, "largest_force_left_eV_per_angstrom": 0.111, "dopants": {"Li": {"effective_coordination_number": 2.84, "oxygen_bond_angstrom": 1.952, "share_of_its_oxygens_on_Si": 0.33, "share_of_its_oxygens_on_Hf": 0.58}, "P": {"effective_coordination_number": 3.88, "oxygen_bond_angstrom": 1.537, "share_of_its_oxygens_on_Si": 0.14, "share_of_its_oxygens_on_Hf": 0.57}}, "Si_O_Si_bridges": 45, "oxygens_on_one_Si": 6, "O_O_bonds": 0}, "structure_from_the_learned_potentials": {"cell_angstrom": [10.5, 10.5, 29.0], "elements": "Si O O O O Si O Si O O O O O O O O Si O O O O Si Si O Si Si Si Si O O O O O O O O O Si O O O Si Si O O O Si O Si Si Si Si O O Si O O O O O O O Si Si O O Si Si O Si O O O O O O O Hf O O O O O O Hf Hf Hf Hf Hf Hf Hf O O Hf Hf Hf Hf Hf Hf Hf Hf Hf Hf O O O O O Hf O O O Hf O O Hf O O O O O O O O O O O O O Hf O O Hf O O O O O Hf O O O O O O O O O Li O Li P O O Li O O O P P O Li P O", "tags": "00000110011001011111111110001000100000011011111001110100100101001111111022111212111212111222212111111221221221112122111222122212221122221112211211111111111111111111", "positions_angstrom": [[9.438, 1.567, 7.366], [3.667, 6.087, 7.525], [10.252, 8.343, 5.745], [7.912, 2.169, 7.518], [0.241, 3.894, 8.647], [0.917, 8.277, 11.902], [7.726, 3.798, 12.991], [0.986, 3.529, 7.273], [6.335, 0.138, 7.28], [6.699, 5.91, 11.645], [4.248, 10.324, 10.098], [3.45, 8.221, 9.048], [4.907, 9.695, 5.388], [1.631, 1.671, 10.958], [9.073, 8.654, 8.244], [0.666, 4.239, 13.259], [0.29, 5.518, 12.379], [6.361, 0.57, 11.42], [0.589, 5.178, 10.819], [3.44, 0.062, 12.455], [2.449, 8.53, 11.448], [6.22, 7.234, 10.786], [7.713, 0.617, 14.647], [1.002, 6.902, 12.754], [9.98, 4.861, 9.684], [6.342, 1.71, 7.635], [2.511, 9.424, 8.458], [1.383, 8.343, 5.949], [0.264, 9.434, 12.905], [2.467, 2.821, 7.396], [5.47, 8.047, 7.329], [5.261, 2.635, 6.819], [6.595, 4.052, 15.2], [9.355, 0.16, 6.585], [1.267, 4.969, 6.599], [10.402, 2.577, 6.51], [9.43, 6.233, 8.985], [3.481, 10.419, 5.8], [10.253, 1.352, 8.76], [1.537, 10.138, 9.508], [5.47, 6.604, 9.492], [2.72, 5.62, 6.279], [2.987, 1.571, 11.927], [8.633, 4.279, 10.488], [5.853, 1.867, 9.152], [5.161, 8.262, 11.525], [1.114, 2.79, 13.825], [7.583, 8.795, 6.0], [6.082, 9.27, 6.465], [5.277, 1.131, 10.468], [3.877, 9.35, 11.383], [9.153, 7.735, 9.57], [2.229, 6.995, 5.515], [9.859, 0.407, 11.03], [9.071, 9.065, 6.656], [2.196, 9.582, 5.23], [0.116, 1.611, 13.317], [1.453, 8.596, 7.555], [3.56, 4.339, 5.612], [7.678, 7.957, 10.364], [3.37, 10.364, 7.44], [10.338, 8.107, 10.645], [4.518, 7.212, 8.337], [3.714, 2.834, 6.299], [8.367, 0.325, 13.125], [9.187, 5.848, 12.483], [9.933, 0.332, 12.658], [8.003, 4.97, 11.833], [2.607, 2.443, 13.249], [0.594, 0.827, 10.025], [4.227, 2.218, 11.14], [3.457, 1.497, 5.369], [0.342, 9.756, 21.744], [3.847, 1.982, 21.952], [3.582, 4.993, 14.954], [9.907, 0.616, 17.037], [5.78, 3.372, 20.159], [7.345, 0.509, 23.332], [7.707, 3.574, 17.865], [7.341, 9.755, 21.745], [7.029, 0.865, 18.241], [6.773, 5.925, 18.674], [2.116, 3.272, 20.073], [5.593, 6.916, 23.763], [7.542, 4.425, 19.734], [3.845, 0.508, 23.331], [8.907, 1.882, 18.277], [7.356, 9.808, 19.551], [10.136, 9.209, 16.052], [2.093, 8.347, 22.228], [9.094, 3.1, 22.248], [9.092, 4.474, 23.717], [2.095, 1.659, 23.768], [8.688, 7.101, 18.466], [5.594, 8.346, 22.228], [0.318, 9.621, 19.551], [1.396, 1.316, 16.855], [5.186, 0.994, 17.043], [6.062, 4.833, 17.067], [4.035, 3.08, 19.335], [3.697, 9.604, 19.358], [7.343, 5.766, 23.342], [3.843, 5.766, 23.342], [2.001, 8.694, 20.162], [9.093, 6.915, 23.763], [5.592, 9.72, 23.695], [1.339, 10.081, 15.717], [2.091, 4.474, 23.717], [5.595, 3.098, 22.249], [2.535, 6.283, 16.832], [8.333, 2.239, 14.866], [4.483, 9.661, 17.422], [0.343, 5.765, 23.341], [5.546, 9.015, 20.055], [3.842, 4.506, 21.763], [0.344, 0.509, 23.331], [7.374, 8.532, 18.052], [1.739, 0.186, 18.593], [9.207, 0.443, 19.663], [0.342, 4.507, 21.762], [5.593, 4.474, 23.716], [7.344, 4.508, 21.762], [10.268, 8.416, 17.886], [0.344, 1.984, 21.952], [9.096, 9.719, 23.696], [2.092, 6.915, 23.761], [3.352, 1.482, 16.364], [3.844, 7.23, 21.946], [0.343, 7.229, 21.944], [9.094, 8.345, 22.228], [9.232, 5.636, 19.758], [9.129, 3.115, 20.075], [2.096, 3.098, 22.248], [9.095, 1.658, 23.77], [7.343, 7.229, 21.945], [7.346, 1.984, 21.954], [0.296, 2.863, 18.08], [9.062, 4.63, 14.994], [0.41, 4.29, 19.524], [5.596, 1.658, 23.77], [2.095, 9.721, 23.696], [4.26, 1.12, 19.1], [8.995, 8.41, 20.084], [3.839, 9.754, 21.743], [6.228, 0.789, 15.223], [3.347, 7.612, 14.873], [9.796, 7.16, 15.225], [1.66, 5.892, 19.092], [5.535, 8.009, 17.547], [5.07, 3.108, 17.478], [3.331, 3.131, 15.226], [7.878, 3.668, 14.533], [8.428, 9.887, 15.374], [1.198, 2.776, 15.406], [3.13, 9.34, 15.592], [9.886, 5.665, 17.222], [3.953, 5.051, 18.498], [5.014, 6.454, 16.367], [9.154, 5.968, 15.922], [2.956, 6.227, 18.354], [3.672, 7.509, 18.685], [7.751, 10.096, 11.274], [3.637, 6.344, 15.595], [7.713, 6.271, 16.333]]}, "structure_after_r2SCAN": {"cell_angstrom": [10.5, 10.5, 29.0], "elements": "Si O O O O Si O Si O O O O O O O O Si O O O O Si Si O Si Si Si Si O O O O O O O O O Si O O O Si Si O O O Si O Si Si Si Si O O Si O O O O O O O Si Si O O Si Si O Si O O O O O O O Hf O O O O O O Hf Hf Hf Hf Hf Hf Hf O O Hf Hf Hf Hf Hf Hf Hf Hf Hf Hf O O O O O Hf O O O Hf O O Hf O O O O O O O O O O O O O Hf O O Hf O O O O O Hf O O O O O O O O O Li O Li P O O Li O O O P P O Li P O", "tags": "00000110011001011111111110001000100000011011111001110100100101001111111022111212111212111222212111111221221221112122111222122212221122221112211211111111111111111111", "positions_angstrom": [[9.438, 1.567, 7.366], [3.667, 6.087, 7.525], [10.252, 8.343, 5.745], [7.912, 2.169, 7.518], [0.241, 3.894, 8.647], [0.979, 8.222, 11.877], [7.791, 3.77, 13.026], [0.986, 3.529, 7.273], [6.335, 0.138, 7.28], [6.755, 5.904, 11.661], [4.343, 10.292, 10.08], [3.45, 8.221, 9.048], [4.907, 9.695, 5.388], [1.657, 1.698, 10.924], [9.073, 8.654, 8.244], [0.765, 4.187, 13.299], [0.359, 5.456, 12.403], [6.416, 0.633, 11.446], [0.608, 5.122, 10.831], [3.46, 0.05, 12.394], [2.506, 8.491, 11.411], [6.257, 7.216, 10.794], [7.913, 0.527, 14.678], [1.084, 6.848, 12.726], [9.985, 4.858, 9.696], [6.342, 1.71, 7.635], [2.511, 9.424, 8.458], [1.383, 8.343, 5.949], [0.365, 9.391, 12.876], [2.467, 2.821, 7.396], [5.47, 8.047, 7.329], [5.261, 2.635, 6.819], [6.771, 3.913, 15.302], [9.355, 0.16, 6.585], [1.267, 4.969, 6.599], [10.402, 2.577, 6.51], [9.43, 6.233, 8.985], [3.481, 10.419, 5.8], [10.253, 1.352, 8.76], [1.562, 10.149, 9.51], [5.485, 6.619, 9.492], [2.72, 5.62, 6.279], [3.015, 1.564, 11.886], [8.654, 4.272, 10.507], [5.871, 1.863, 9.146], [5.209, 8.252, 11.536], [1.223, 2.726, 13.862], [7.583, 8.795, 6.0], [6.082, 9.27, 6.465], [5.322, 1.126, 10.468], [3.923, 9.328, 11.356], [9.174, 7.733, 9.573], [2.229, 6.995, 5.515], [9.91, 0.395, 11.039], [9.071, 9.065, 6.656], [2.196, 9.582, 5.23], [0.22, 1.556, 13.323], [1.453, 8.596, 7.555], [3.56, 4.339, 5.612], [7.708, 7.946, 10.366], [3.37, 10.364, 7.44], [10.38, 8.082, 10.629], [4.518, 7.212, 8.337], [3.714, 2.834, 6.299], [8.458, 0.244, 13.117], [9.258, 5.805, 12.517], [10.028, 0.282, 12.663], [8.052, 4.951, 11.872], [2.694, 2.419, 13.222], [0.612, 0.838, 10.02], [4.246, 2.206, 11.089], [3.457, 1.497, 5.369], [0.714, 9.522, 21.856], [4.219, 1.748, 22.064], [3.794, 4.77, 15.036], [10.172, 0.46, 17.093], [6.153, 3.132, 20.275], [7.717, 0.276, 23.445], [8.031, 3.377, 17.974], [7.713, 9.522, 21.858], [7.34, 0.642, 18.355], [7.096, 5.717, 18.813], [2.472, 3.031, 20.193], [5.965, 6.683, 23.876], [7.895, 4.225, 19.846], [4.217, 0.274, 23.444], [9.214, 1.679, 18.391], [7.713, 9.582, 19.649], [10.386, 9.098, 16.125], [2.465, 8.113, 22.341], [9.466, 2.866, 22.36], [9.464, 4.24, 23.83], [2.467, 1.426, 23.88], [9.07, 6.894, 18.548], [5.966, 8.113, 22.34], [0.673, 9.402, 19.647], [1.678, 1.155, 16.926], [5.473, 0.791, 17.164], [6.349, 4.63, 17.222], [4.396, 2.848, 19.475], [4.053, 9.371, 19.469], [7.715, 5.532, 23.455], [4.215, 5.533, 23.454], [2.361, 8.497, 20.263], [9.465, 6.682, 23.876], [5.964, 9.487, 23.808], [1.613, 9.902, 15.789], [2.463, 4.24, 23.829], [5.967, 2.865, 22.361], [2.829, 6.046, 16.962], [8.506, 2.156, 14.825], [4.782, 9.44, 17.503], [0.715, 5.532, 23.454], [5.901, 8.79, 20.145], [4.214, 4.273, 21.875], [0.716, 0.276, 23.444], [7.739, 8.321, 18.147], [2.022, -0.014, 18.652], [9.554, 0.218, 19.739], [0.714, 4.274, 21.874], [5.965, 4.241, 23.829], [7.716, 4.274, 21.874], [10.593, 8.254, 17.942], [0.716, 1.751, 22.065], [9.468, 9.485, 23.809], [2.464, 6.682, 23.874], [3.624, 1.353, 16.502], [4.216, 6.996, 22.059], [0.715, 6.996, 22.057], [9.466, 8.111, 22.341], [9.607, 5.398, 19.799], [9.474, 2.888, 20.191], [2.468, 2.865, 22.36], [9.467, 1.425, 23.882], [7.715, 6.996, 22.058], [7.718, 1.75, 22.066], [0.623, 2.652, 18.185], [9.22, 4.535, 14.986], [0.771, 4.036, 19.67], [5.968, 1.425, 23.883], [2.467, 9.487, 23.809], [4.584, 0.883, 19.211], [9.363, 8.172, 20.185], [4.211, 9.521, 21.856], [6.451, 0.649, 15.314], [3.599, 7.377, 14.992], [9.939, 7.071, 15.246], [1.98, 5.661, 19.215], [5.868, 7.781, 17.647], [5.419, 2.875, 17.63], [3.532, 2.93, 15.245], [8.022, 3.587, 14.556], [8.73, 9.843, 15.359], [1.39, 2.599, 15.432], [3.395, 9.056, 15.81], [10.17, 5.519, 17.182], [4.267, 4.805, 18.612], [5.279, 6.202, 16.454], [9.355, 5.855, 15.947], [3.275, 5.99, 18.472], [4.004, 7.262, 18.806], [7.789, 10.125, 11.352], [3.896, 6.102, 15.699], [7.935, 6.102, 16.436]]}, "run_times": ["melt and quench of 2 cells with the learned potential PET-MAD, 64 runs (164 atoms): 2,331 to 5,961 s each on 4 vCPUs (AMD EPYC, Intel Xeon).", "r²SCAN relaxation, 128 runs (164 atoms): 110 to 1,378 s each on 16 vCPUs (AMD EPYC, Intel Xeon).", "HSE06 single point, 4 runs (164 atoms): 411 to 694 s each on 16 vCPUs (AMD EPYC, Intel Xeon)."]}